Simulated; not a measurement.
{"formula": "Na2CdMoF8", "space_group": "C2/m", "property": "band gap", "method": {"name": "HSE06, without phonons or spin–orbit coupling", "program": "dft", "known_error": "In our one test on a magnet of a 4d or 5d metal HSE06's gap was about 2 eV wider than the measured one, and in 44 magnetic insulators of 3d metals it missed by 0.7 eV on average."}, "notes": ["The least direct gap is taken within one spin.", "An atomic sphere holds only a third to three quarters of a 4d or 5d ion's spin.", "Coordinates of k are in the reciprocal axes of the conventional cell.", "The remaining notes are on the crystal's structure and ground state.", "The gap in r²SCAN+U may be too narrow, but a U on Mo or W can also open a gap in a crystal that is really a metal.", "r²SCAN+U can choose the wrong magnetic order, or give one to a crystal that really has none."], "caution": "The crystal's structure or ground state is in some doubt; see the notes after the results.", "structure": {"cell": {"a": 7.155, "b": 6.957, "c": 6.988, "beta": 90.91}, "sites": [["Na", "4i", 0.4963, 0, 0.244], ["Cd", "2a", 0, 0, 0], ["Mo", "2c", 0, 0, 0.5], ["F", "4g", 0, 0.2966, 0], ["F", "4h", 0, 0.2787, 0.5], ["F", "4i", 0.1828, 0, 0.2827], ["F", "4i", 0.1846, 0, 0.7086]], "relaxed_in": "r²SCAN+U (U = 2.7 eV on Mo)", "starting_structure": "a calculated one from the Alexandria database"}, "values": {"band_gap_eV": 2.38, "gap_type": "indirect", "valence_top_at": "Γ", "conduction_bottom_at": "zone-boundary point k = (1, 0, −0.5)", "least_direct_gap_eV": 2.42, "least_direct_gap_at": "zone-boundary point k = (1, 0, 0)", "sizes_of_the_largest_moments_within_atomic_spheres_μB": {"Mo": 1.09}}, "ground_state": {"method": "r²SCAN+U", "program": "dft", "energy_above_hull_meV_per_atom": 55, "band_gap_eV": 2.05, "magnetic_order": "ferromagnetic", "kind_of_order_is_decided_in_this_method": false}, "notes_on_the_results": {"notes": ["Both edges belong to the majority spin.", "The remaining notes are on the crystal's structure and ground state.", "The crystal's relaxation began in space group P-1 with 12 atoms in the primitive cell, and ended within 0.03 Å of the higher symmetry of space group C2/m.", "The magnetic order is undecided, since the lowest states are too close to rank with confidence."]}, "run_times": {"this_property": ["HSE06 single point with band energies, 2 runs (12 atoms, 48 k-points, bands at 5 k-points, spin-polarised): 70 to 72 s each on 16 vCPUs (Intel Xeon).", "PBEsol+U single point, 2 runs (12 atoms, 18 k-points, spin-polarised): 6 to 7 s each on 4 vCPUs (Intel Xeon).", "PBEsol+U search for the lowest filling of the orbitals (12 atoms, 18 k-points, spin-polarised, light settings): 54 s on 4 vCPUs (Intel Xeon).", "Together these used 42 vCPU-minutes."]}}